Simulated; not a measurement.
{"formula": "KDyMo2O8", "space_group": "Pbcn", "property": "band gap", "method": {"name": "HSE06, without phonons or spin–orbit coupling", "program": "our DFT code"}, "notes": ["Real 4f levels can lie within the gap, and absorb light below it.", "Coordinates of k are in the reciprocal axes of the conventional cell.", "The remaining notes are on the crystal's structure and ground state.", "Dy is calculated as trivalent, with its 4f electrons held in the core, so their moment and levels are left out. Its PAW file is pslibrary's, regenerated with an added f projector that was set by agreement with VASP."], "structure": {"cell": {"a": 5.066, "b": 18.485, "c": 7.926}, "sites": [["K", "4c", 0, 0.2263, 0.25], ["Dy", "4c", 0, 0.9957, 0.25], ["Mo", "8d", 0.0204, 0.3992, 0.511], ["O", "8d", 0.107, 0.3128, 0.9829], ["O", "8d", 0.2315, 0.4023, 0.3337], ["O", "8d", 0.2408, 0.4069, 0.6861], ["O", "8d", 0.2506, 0.4654, 0.0029]], "relaxed_in": "r²SCAN", "starting_structure": "a measured one from the Crystallography Open Database"}, "values": {"band_gap_eV": 5.01, "gap_type": "direct", "valence_top_at": "Γ", "conduction_bottom_at": "Γ", "least_direct_gap_eV": 5.01}, "ground_state": {"method": "r²SCAN", "program": "our DFT code", "energy_above_hull_meV_per_atom": 0, "band_gap_eV": 3.94, "magnetic_order_without_4f_moments": "none"}, "notes_on_the_results": {"notes": ["The valence bands are as high at the zone-boundary point k = (0, 0.5, 0), to within 0.01 eV."], "on_the_method": {"known_error": "In our tests on 35 oxides of early transition metals to which it gave over 4 eV, HSE06's gap was always wider than the measured one, mostly an edge of absorption, by 1.0 eV on average."}}, "run_times": {"this_property": ["Our DFT code, HSE06 single point with band energies (48 atoms, 8 k-points, bands at 5 k-points): 4.8 min on 32 vCPUs (AMD EPYC)."]}}